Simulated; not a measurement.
{"formula": "NaCeSe2", "space_group": "R-3m", "property": "refractive index and optical absorption", "method": {"name": "r²SCAN+rVV10 by independent particles, moved to HSE06's gap, without excitons, local fields, phonons or spin–orbit coupling", "program": "dft", "known_error": "We have no test on magnets, and in our tests on 54 other crystals with direct gaps over 1.2 eV, it missed the refractive index measured below the gap by 3% on average."}, "notes": ["Spin–orbit coupling, which is left out, splits a partly filled f shell, and may change the gap and this spectrum markedly.", "The onsets share the error of HSE06's gap. We have no test on such magnets, and in our tests on 44 magnetic insulators of 3d metals HSE06 missed the measured gap by 0.7 eV on average.", "Coordinates of k are in the reciprocal axes of the conventional cell.", "The remaining notes are on the crystal's structure and ground state.", "r²SCAN leaves the 4f electron of trivalent Ce at the Fermi level, which can make an insulator a metal. A partly filled 4f shell has several states in r²SCAN, and a calculation can end in one that is up to 0.1 eV per atom above the lowest.", "r²SCAN+rVV10 can choose the wrong magnetic order, or give one to a crystal that really has none."], "caution": "Some of these results are doubtful; see the notes after them.", "structure": {"cell": {"a": 4.301, "c": 20.525}, "sites": [["Na", "3a", 0, 0, 0], ["Ce", "3b", 0, 0, 0.5], ["Se", "6c", 0, 0, 0.2467]], "relaxed_in": "r²SCAN+rVV10", "starting_structure": "a calculated one from the Materials Project"}, "values": {"refractive_index_at_long_wavelengths": 2.16, "electronic_permittivity": 4.67, "refractive_index_at_589_nm": 2.24, "refractive_index_at_589_nm_by_polarisation": {"across c": 2.28, "along c": 2.15}, "birefringence_at_long_wavelengths": 0.114, "birefringence_at_589_nm": 0.135, "abbe_number": 19, "onset_of_direct_absorption_at_1_per_μm_eV": 3.01, "onset_above_band_gap_eV": 0.19, "onset_of_direct_absorption_at_10_per_μm_eV": 4.98, "direct_absorption_at_589_nm_per_μm": 0, "efficiency_of_an_ideal_solar_cell_0.5_μm_thick_by_direct_absorption_percent": 3.6}, "ground_state": {"method": "r²SCAN+rVV10", "program": "dft", "energy_above_hull_meV_per_atom": 0, "magnetic_order": "ferromagnetic", "kind_of_order_is_decided_in_this_method": false}, "notes_on_the_results": {"notes": ["Every transition is moved up by 2.11 eV, which makes the least direct gap 3.01 eV, as in HSE06. The band gap in HSE06 is 2.82 eV, and without phonons nothing is absorbed between the two.", "The transition across r²SCAN+rVV10's least direct gap, at the zone-boundary point k = (0, 0.5, 1), is weak: its Kane energy 2|p|²/m is 0.05 eV, as a mean over polarisations (0.06 across c and 0.03 along c). The first transition at that point whose mean Kane energy is 1 eV or more lies 2.13 eV higher.", "The polarisations' onsets lie close together: their spread, from where one reaches 1 per μm to where all do, is 0.01 eV.", "Up to 10 eV, the mean ε₂, smoothed, has peaks of 8.0 at 5.8 eV and 9.1 at 8.7 eV.", "Sunlight (AM1.5G) offers 2.9 mA/cm² above the band gap of 2.82 eV, of which a film 500 nm thick on a mirror, with no reflection at its front, absorbs 1.6 by direct transitions. With only the radiative loss of a perfect absorber with that gap, a film's efficiency would be 3.6%. That is as uncertain as the absorption near the edge.", "The shift exceeds the gap that it corrects, so the strength of the absorption near the edge is uncertain. Where that absorption is strong, the index is uncertain too, even at long wavelengths. In a magnet one shift for all transitions is crude, and those within an ion's own shell, which colour many such crystals, are missing. r²SCAN+rVV10 misplaces the f levels of Ce, so the transitions from or to them are unreliable.", "The remaining notes are on the crystal's structure and ground state.", "The magnetic order is undecided, since the lowest states are too close to rank with confidence.", "The gap depends on the order: in r²SCAN+rVV10 and on the same k-points, another state, with opposed spins and no net moment, has a gap that is 0.09 eV wider.", "Beside the open 4f shell of trivalent Ce, the gap in r²SCAN+rVV10 usually opens at the 4f levels, and one of this size was typically a third of HSE06's in our tests."]}, "run_times": {"this_property": ["HSE06 single point with band energies (4 atoms, 64 k-points, bands at 3 k-points, spin-polarised): 50 s on 16 vCPUs (AMD EPYC).", "r²SCAN+rVV10 single point with independent-particle optics, 2 runs (4 atoms, 512 k-points, spin-polarised): 47 s (1 k-point for the optics, 19 empty bands) and 7.9 min (33 empty bands) on 4 vCPUs (AMD EPYC).", "Together these used 48 vCPU-minutes."]}}